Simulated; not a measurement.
{"formula": "Ag7PbP3S12", "space_group": "P2_1/c", "property": "a calculation that gave no result", "of": "the band gap as a Kohn–Sham gap plus an explicit derivative discontinuity", "method": {"name": "the GLLB-SC potential, starting from the crystal as relaxed in r²SCAN", "program": "GPAW 26.7.0", "in_general": "Kuisma and colleagues' potential (2010) models exact exchange, and jumps when an electron is added. It runs self-consistently on the ground state's structure, in any antiferromagnetic order, without spin–orbit coupling. Against measured gaps (Tran and Blaha's list, 2017), at measured cells, ours err by 0.35 eV without bias for 29 common s–p semiconductors. They average 0.8 eV too high for 19 wide-gap insulators, and 0.9 too low for four copper(I) compounds. GPAW gives the levels and the discontinuity, and our own scripts find the band edges. Any check in JDFTx uses pseudopotentials from an atomic solver of our own, since it can't read GPAW's files."}, "notes": ["Its times may leave out other runs that it had begun."], "structure": {"cell": {"a": 10.866, "b": 9.927, "c": 21.347, "beta": 118.97}, "sites": [["Ag", "4e", 0.0213, 0.1072, 0.4258], ["Ag", "4e", 0.0361, 0.6094, 0.5681], ["Ag", "4e", 0.3239, 0.1137, 0.2434], ["Ag", "4e", 0.3332, 0.7075, 0.0838], ["Ag", "4e", 0.356, 0.6378, 0.916], ["Ag", "4e", 0.3821, 0.5143, 0.5302], ["Ag", "4e", 0.3841, 0.1026, 0.7549], ["Pb", "4e", 0.0722, 0.5371, 0.2865], ["P", "4e", 0.0282, 0.7447, 0.4172], ["P", "4e", 0.3135, 0.7476, 0.7311], ["P", "4e", 0.3342, 0.2489, 0.4052], ["S", "4e", 0.0852, 0.2468, 0.6923], ["S", "4e", 0.1083, 0.2467, 0.0433], ["S", "4e", 0.1207, 0.2358, 0.3521], ["S", "4e", 0.1408, 0.5637, 0.4355], ["S", "4e", 0.1756, 0.6041, 0.9597], ["S", "4e", 0.1995, 0.7117, 0.7831], ["S", "4e", 0.241, 0.5824, 0.1673], ["S", "4e", 0.2848, 0.5898, 0.6609], ["S", "4e", 0.3802, 0.0683, 0.871], ["S", "4e", 0.4095, 0.2449, 0.0131], ["S", "4e", 0.4271, 0.0943, 0.3783], ["S", "4e", 0.48, 0.2404, 0.1949]], "relaxed_in": "r²SCAN", "starting_structure": "a measured one from the Crystallography Open Database"}, "notes_on_the_results": {"notes": ["It was stopped before it finished."]}, "run_times": {"this_calculation": ["GPAW, GLLB-SC ground state and band-edge search, unfinished (92 atoms, 8 k-points): 4.0 h on 32 vCPUs (AMD EPYC)."]}}